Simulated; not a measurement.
{"formula": "Sr2ZnAsP", "space_group": "P2_1/m", "property": "relaxed structure and formation energy", "method": {"name": "r²SCAN+rVV10", "program": "dft"}, "notes": ["A learned potential took the relaxation's first steps, and DFT finished it. No distortion of lower symmetry was looked for, except any that an order of spins or orbitals brings, so the crystal may be unstable against one.", "The hull is built from a list of measured and predicted phases of these elements, in the same method. Most of those were relaxed by a learned potential and then loosely by DFT, which in a few left the potential's cell as it was.", "A label such as Sr1 counts that element's sites, in the structure's order."], "caution": "Some of these results are doubtful; see the notes after them.", "structure": {"cell": {"a": 7.399, "b": 4.218, "c": 9.173, "beta": 106.89}, "sites": [["Sr", "2e", 0.1834, 0.25, 0.4021], ["Sr", "2e", 0.2244, 0.25, 0.9583], ["Zn", "2e", 0.4978, 0.25, 0.7331], ["As", "2e", 0.6963, 0.25, 0.3055], ["P", "2e", 0.8152, 0.25, 0.8225]], "relaxed_in": "r²SCAN+rVV10", "before_relaxation": {"source": "a calculated one from the Alexandria database", "space_group": "P2_1/m", "cell": {"a": 7.52, "b": 4.255, "c": 9.269, "beta": 107.21}, "sites": [["Sr", "2e", 0.182, 0.25, 0.4006], ["Sr", "2e", 0.2209, 0.25, 0.9588], ["Zn", "2e", 0.4964, 0.25, 0.7345], ["As", "2e", 0.7001, 0.25, 0.305], ["P", "2e", 0.8142, 0.25, 0.822]]}}, "values": {"formation_energy_eV_per_atom": -1.075, "energy_above_hull_meV_per_atom": 64, "cohesive_energy_eV_per_atom": 3.51, "band_gap_eV": 0.79, "gap_is_direct": false, "least_direct_gap_eV": 0.91, "density_g_per_cm3": 4.2, "volume_Å3_per_atom": 27.4, "magnetic_order": "none", "dimensions_of_bonding": 3, "is_polar": false, "nearest_neighbours_Å": {"Zn–P": 2.25, "Zn–As": 2.52, "Sr–P": 2.92}, "neighbours": {"Sr1": "2 P at 2.95 Å, 1 Zn at 3.24 Å and 3 As (2 at 3.32 and 1 at 3.45 Å) [1 more As at 4.14 Å]", "Sr2": "3 P (1 at 2.92 and 2 at 2.99 Å), 1 Zn at 3.28 Å and 2 As at 3.39 Å [1 more As at 3.98 Å]", "Zn": "1 P at 2.25 Å and 2 As at 2.52 Å [ZnPAs₂ trigonal plane]", "As": "2 Zn at 2.52 Å (114° apart) and 5 Sr (2 at 3.32, 2 at 3.39 and 1 at 3.45 Å)", "P": "1 Zn at 2.25 Å and 5 Sr (1 at 2.92, 2 at 2.95 and 2 at 2.99 Å)"}, "lowest_mixture_of_other_formulas": [{"formula": "Sr2ZnAs2", "space_group": "Ibam", "share_of_atoms": 0.5, "formation_energy_eV_per_atom": -1.158, "structure_is_by_analogy": true}, {"formula": "Sr2ZnP2", "space_group": "Cmc2_1", "share_of_atoms": 0.5, "formation_energy_eV_per_atom": -1.119, "structure_is_from": "Alexandria"}], "energy_above_that_mixture_meV_per_atom": 64}, "notes_on_the_results": {"notes": ["Through its 3 As and 2 P, Sr1 shares edges with 8 Sr and 1 Zn, and corners with 4 Sr (Sr–P/As–Sr 156 to 175°) and 6 Zn. Through its 2 As and 3 P, Sr2 shares edges with 8 Sr and 1 Zn, and corners with 4 Sr (Sr–P/As–Sr 156 to 175°) and 5 Zn. Through its 2 As and 1 P, Zn shares edges with 2 Sr, and corners with 11 Sr and 2 Zn (Zn–As–Zn 114°).", "The formation energy is relative to fcc Sr (ferromagnetic in r²SCAN+rVV10, unlike the real metal; the moments lower that metal by about 8 meV per Sr atom), hcp Zn, grey As and black P (measured enthalpies usually start from red P or else from white P, which lies higher).", "Another structure of this formula, one from OQMD in space group Cmc2_1, lies 64 meV per atom below the crystal. That structure has a formation energy of −1.139 eV per atom and 25.9 Å³ per atom, and is listed with 10 atoms in its primitive cell. On its own mesh of k-points, that structure's gap is 0.9 eV in r²SCAN+rVV10 (a full calculation, which looks between those k-points, may find it up to 1 eV narrower, or closed).", "No moments survive from a start with parallel spins.", "The band gap is indirect, from Γ to a point near k = (0.28, 0.48, −0.13). The least direct gap lies at Γ. Here k is in the reciprocal axes of the conventional cell.", "At its size, the gap in r²SCAN+rVV10 is typically 20 to 40% too narrow, by our tests, and can be under half the real one."], "on_the_method": {"known_error": "On compounds with a large volume per atom in our tests, it missed measured formation enthalpies by 0.06 eV per atom and volumes by 1.7% on average. Its competing phases and elements may have used any of our builds. Put on one zero, their energies agreed within 0.13 meV per atom in nine of ten, but about one magnetic run in fifty ended in another state."}}, "run_times": {"relaxation_and_ground_state": ["The learned potential PET-MAD, first guess at the structure, which DFT may not use (10 atoms): 12 s on 4 vCPUs (Intel Xeon).", "r²SCAN+rVV10 single point (10 atoms, 36 k-points, spin-polarised): 20 s on 4 vCPUs (Intel Xeon).", "r²SCAN+rVV10 single point, 2 runs (10 atoms): 6 s (144 k-points) and 10 s (192 k-points) on 16 vCPUs (Intel Xeon).", "r²SCAN+rVV10 relaxation (10 atoms, 72 k-points, 7 steps): 10 s on 16 vCPUs (Intel Xeon).", "r²SCAN+rVV10 single point with band energies (10 atoms, 96 k-points, bands at 161 k-points): 13 s on 16 vCPUs (Intel Xeon).", "r²SCAN+rVV10 single point with band energies, 2 runs (10 atoms, 96 k-points): 21 s (bands at 16 k-points) and 25 s (bands at 15 k-points) on 4 vCPUs (Intel Xeon).", "Together these used 16 vCPU-minutes."]}}